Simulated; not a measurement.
{"formula": "BiCuTeO6", "space_group": "P2/c", "property": "effective masses", "method": {"name": "r²SCAN without spin–orbit coupling or phonons, as the bare bands' conductivity masses, averaged over each edge's carriers at 300 K", "program": "The DFT code and BoltzTraP2 26.3.1"}, "notes": ["A carrier's mass is the harmonic mean over directions.", "The distance to the next band is the least at one k-point, among the states within 0.1 eV of the edge.", "The moments are held in their order, which a real crystal may have lost at 300 K. Another order, even of nearly the same energy, can halve or double a heavy mass.", "Values are capped at 50 mₑ. A heavier mass is only rough, and the interpolation's noise can make it far too light.", "The remaining notes are on the crystal's structure and ground state.", "r²SCAN binds monovalent Cu in oxides too weakly against divalent Cu and the metal, by about 0.1 eV for each Cu atom in our test against measurement. So it makes Cu₂O unstable against CuO and Cu, though the real one is stable.", "r²SCAN can choose the wrong magnetic order, or give one to a crystal that really has none."], "caution": "Some of these results are doubtful; see the notes after them.", "values": {"electron_mass_mₑ": 4.5, "electron_masses_by_direction_mₑ": {"along c": 2.9, "along b": 3.1, "normal to the bc plane": "over 50"}, "electron_density_of_states_mass_mₑ": 5.2, "effective_density_of_conduction_states_at_300_K_per_cm3": 3e+20, "distance_to_the_next_conduction_band_of_its_spin_eV": 0.02, "hole_mass_mₑ": 5.4, "hole_masses_by_direction_mₑ": {"along b": 4.4, "at 18° from a": 4.8, "at 18° from the normal to the ab plane": 8.8}, "hole_density_of_states_mass_mₑ": 4.2, "effective_density_of_valence_states_at_300_K_per_cm3": 2.1e+20, "distance_to_the_next_valence_band_of_its_spin_eV": 0.0}, "structure": {"cell": {"a": 5.671, "b": 9.587, "c": 10.22, "beta": 115.92}, "sites": [["Bi", "2e", 0, 0.1407, 0.25], ["Bi", "2f", 0.5, 0.6634, 0.25], ["Cu", "4g", 0.2638, 0.3102, 0.0416], ["Te", "2e", 0, 0.4631, 0.25], ["Te", "2f", 0.5, 0.9921, 0.25], ["O", "4g", 0.2069, 0.4671, 0.1424], ["O", "4g", 0.2177, 0.3139, 0.374], ["O", "4g", 0.2408, 0.3954, 0.8731], ["O", "4g", 0.2483, 0.1444, 0.1354], ["O", "4g", 0.2838, 0.1473, 0.6247], ["O", "4g", 0.2993, 0.0033, 0.3629]], "relaxed_in": "r²SCAN", "starting_structure": "a guess, made by putting other elements into a known structure and scaling its cell"}, "ground_state": {"method": "r²SCAN", "program": "dft", "energy_above_hull_meV_per_atom": 175, "magnetic_order": "antiferromagnetic"}, "notes_on_the_results": {"notes": ["Electrons: 2.88 mₑ along c, 3.10 along b and 520 normal to the bc plane, with a harmonic mean of 4.47. Their density-of-states mass, with all bands and valleys, is 5.24 mₑ. At the edge's own wavevector, the next band of its spin lies 0.07 eV higher. Among the states within 0.1 eV of the edge, that vertical distance falls to about 0.02 eV.", "The gap of these bands, 0.68 eV, is well under HSE06's, 1.86, but HSE06 can overstate the gaps of such compounds, so either may be the nearer.", "The magnetic cell is twice as large as the crystal's primitive cell. That folds the bands, so the next band can be the same one, brought from another wavevector.", "The remaining notes are on the crystal's structure and ground state.", "The crystal's relaxation began in space group P-31c with 18 atoms in the primitive cell, and didn't keep that symmetry.", "The ground state's band edges weren't searched for again with spin–orbit coupling, so its gap with that may be too wide.", "Without a U, the gap in r²SCAN of a compound with moments on an open d shell can be several times too narrow."], "on_the_method": {"known_error": "We have no test on magnets or on bands as narrow as its electrons' and holes', whose masses depend strongly on the functional, and whose real carriers often hop as small polarons."}}, "run_times": {"this_property": ["r²SCAN single point with band energies, 9 runs (72 atoms, 192 k-points, spin-polarised): from 3.9 min (bands at 5 k-points) to 14 min (bands at 160 k-points) on 16 vCPUs (AMD EPYC), summing to 75 min.", "BoltzTraP2, band interpolation and Boltzmann transport (72 atoms, 16 bands, 301 irreducible k-points): 9 s on 4 vCPUs (AMD EPYC).", "Together these used 20 vCPU-hours."]}}